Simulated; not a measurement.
{"formula": "TiTe3O8", "space_group": "Ia-3", "property": "elastic stiffness", "method": {"name": "r²SCAN, from the stresses under strains of about 1% with the atoms relaxed, at 0 K", "program": "dft", "known_error": "In our tests of r²SCAN on semiconductors and insulators without moments, the bulk modulus was typically 6% from the measured one (167 crystals), and the shear modulus 4%, mostly too high (57)."}, "notes": ["The constants are the independent ones, in Voigt's notation.", "The first three moduli are a polycrystal's, as Hill's means of Reuss's and Voigt's bounds, and they give the sound speeds and the Debye temperature. The hydrostatic bulk modulus is a single crystal's, in the limit of zero pressure. The minimum conductivity is Cahill's estimate of what vibrations alone would carry in the same solid fully disordered, at high temperature, and isn't the crystal's.", "An elastically stable crystal can still have unstable vibrations.", "The values leave out spin–orbit coupling.", "The remaining notes are on the crystal's structure and ground state.", "In a wide-gap oxide of Ti, V, Nb, Ta, Mo or W, the gap in r²SCAN is typically 0 to 15% below the measured edge of absorption, by our tests."], "structure": {"cell": {"a": 11.061}, "sites": [["Ti", "8a", 0, 0, 0], ["Te", "24d", 0.2071, 0, 0.25], ["O", "16c", 0.1721, 0.1721, 0.1721], ["O", "48e", 0.061, 0.1334, 0.599]], "relaxed_in": "r²SCAN", "starting_structure": "a measured one from the Crystallography Open Database"}, "values": {"bulk_modulus_GPa": 38.3, "shear_modulus_GPa": 45.7, "young_modulus_GPa": 98.0, "poisson_ratio": 0.07, "elastically_stable": true, "elastic_constants_GPa": {"C11": 111, "C12": 1.8, "C44": 40.5}, "density_g_per_cm3": 5.48, "hydrostatic_bulk_modulus_GPa": 38.3, "bulk_modulus_bounds_GPa": [38.3, 38.3], "shear_modulus_bounds_GPa": [45.2, 46.2], "universal_anisotropy_index": 0.11, "bulk_over_shear_modulus": 0.84, "young_moduli_along_x_y_z_GPa": [111, 111, 111], "linear_compressibilities_along_x_y_z_per_TPa": [8.71, 8.71, 8.71], "longitudinal_sound_speed_km_per_s": 4.25, "transverse_sound_speed_km_per_s": 2.89, "mean_sound_speed_km_per_s": 3.15, "debye_temperature_K": 388, "minimum_lattice_thermal_conductivity_W_per_m_K": 0.96}, "measured": ["Measured: density 5.57 g/cm³ (winstanleyite, measured specific gravity).", "Measured: density 5.632 g/cm³ (winstanleyite, calculated from cell, X-ray)."], "ground_state": {"method": "r²SCAN", "program": "dft", "energy_above_hull_meV_per_atom": 0, "magnetic_order": "none"}, "run_times": {"this_property": ["r²SCAN relaxation in a fixed cell for the elastic constants, 3 runs (48 atoms, 3×3×3 k-mesh): from 14 s (2 steps) to 61 s (8 steps) on 16 vCPUs (AMD EPYC), summing to 2.1 min."]}}